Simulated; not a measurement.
{"reaction": "BiH2(NMe2) → BiH3 + MeN=CH2", "what": "β-Hydride elimination from NMe2 in (dimethylamido)dihydridobismuth, in the gas", "ligands": {"NMe2": "dimethylamido"}, "about": "Each species is calculated as one uncharged molecule in vacuum, in its lowest form found, whatever its form in a real solid, liquid or vapour. Molecules are chosen to fill series, and some have never been made.", "series": ["β-Hydride elimination from NMe2 in MH2(NMe2), in the gas", "β-Hydride elimination from X in BiH2X, in the gas"], "method": {"program": "The DFT code, in Gaussian basis sets, with all electrons and scalar relativity (X2C).", "structures": "Shapes, conformers and spins were searched with the learned potential OrbMol-v2. The lowest few of each spin were then relaxed in PBE0-D3(BJ), which also gave the harmonic vibrations. That used x2c-TZVPPall on C and H, and the energies' basis on other atoms.", "energies": "Single points on those structures, each with a search for lower electronic states, in x2c-TZVPPall (quadruple zeta from K on) with added diffuse functions, and with no counterpoise correction. Open shells are unrestricted, and so is a singlet where that lowers it. Each species has the spin that is lowest in ωB97M-V, which is the main method. ωB97M(2) is a double hybrid.", "CCSD(T)": "On restricted Hartree–Fock orbitals, in x2c-TZVPPall, plus MP2's change on going to x2c-QZVPPall with added diffuse functions. Hf to Hg instead have cc-pwCVTZ-PP and cc-pwCVQZ-PP, with core potentials. The valence is correlated, with any shells just under it, and the rest is frozen. It isn't extrapolated to a complete basis.", "thermal_terms": "An ideal gas at 1 bar, of rigid rotors with PBE0-D3(BJ)'s unscaled harmonic vibrations. The entropy of modes under about 100 cm⁻¹ is damped by Grimme's formula. Only one conformer counts, so entropies and free energies of floppy molecules are rough. All the methods share these terms, and the spin–orbit shift.", "charges_and_bond_orders": "Intrinsic charges and spin populations come from the DFT code's own form of intrinsic atomic orbitals, and bond orders are Wiberg–Mayer indices in similar orbitals.", "spin_orbit_coupling": "Its shift is that of self-consistent two-component PBE0, in a triple-zeta basis with spin–orbit core potentials on heavy atoms. A light degenerate radical has its first-order lowering instead, and a free F, Cl or Br atom has its hydride's shift plus that lowering (an atom's from the DFT code's built-in PBE atom)."}, "check_against_measurements": "This kind of step is unchecked, as the check had no such case. On 16 measured enthalpies of reductive elimination (of H2, CH4, SiH4 or a halogen, mostly from groups 13 and 14), ωB97M-V is off by a mean of 11 kJ/mol (3.7%), and passes the marks that were set beforehand.", "check_of_the_search": "Of 139 random reactions that were searched again, with 2.5 times the effort and other random starts, 0 of 263 species and 2 of 32 saddles came out over 4 kJ/mol lower. The largest fall in a barrier was 41 kJ/mol (13%). The reaction enthalpies moved by a mean of 0.1 kJ/mol (0.04%). That leaves out 1 whose repeat hadn't ended.", "products_less_reactants": {"enthalpy_at_298_K_kJ_per_mol": {"ωB97M-V": 62.8, "PBE0-D3(BJ)": 73.0, "r²SCAN-D4": 69.0, "ωB97M(2)": 68.1, "CCSD(T)": 64.2}, "agreement": "The 5 values agree on its sign. They span 10 kJ/mol, or 16% of ωB97M-V's.", "its_parts_kJ_per_mol": {"ωB97M-V electronic energy": 80.8, "spin–orbit shift": -0.5, "PBE0-D3(BJ) zero-point energy": -20.5, "heating to 298 K": 3.1}, "PBE0-D3(BJ)_entropy_at_298_K_J_per_mol_K": 147, "ωB97M-V_Gibbs_energy_at_1_bar_kJ_per_mol": {"298 K": 19, "500 K": -11, "700 K": -40}, "D3(BJ)_dispersion's_part_of_PBE0's_value_kJ_per_mol": 11.2}, "barrier": {"path": "One step, in the reactant's spin, in which a hydrogen moves from the ligand's β carbon to the centre, through a four-membered ring. No other mechanism was searched, and one may be faster.", "search": "It's the lowest found in 16 tries with the learned potential OrbMol-v2, refined in PBE0-D3(BJ). It was followed downhill to both sides in PBE0-D3(BJ) too.", "check_against_measurements": "This reaction counts as unchecked, as the check had too few cases like it. A check on 9 measured activation energies (of β-hydride elimination from alkyls of B, Al and Ga, and of the decay of SiH4, Si2H6 and GeH4) missed its marks, as only 5 gave a saddle in PBE0. With ωB97M-V added for such saddles, 9 of the same cases give one, and ωB97M-V is off by a mean of 10 kJ/mol (6.3%), and most on Si2H6, whose saddle lies under its products. Its changes between like molecules are 83% off, and too few are clear for a verdict.", "from_the_separate_reactants_to_the_saddle_without_tunnelling": {"enthalpy_at_298_K_kJ_per_mol": {"ωB97M-V": 265.2, "PBE0-D3(BJ)": 256.6, "r²SCAN-D4": 246.7, "ωB97M(2)": 269.9, "CCSD(T)": 266.5}, "agreement": "The 5 values agree on its sign. They span 23 kJ/mol, or 9% of ωB97M-V's.", "its_parts_kJ_per_mol": {"ωB97M-V electronic energy": 284.6, "spin–orbit shift": 0.8, "PBE0-D3(BJ) zero-point energy": -20.1, "heating to 298 K": -0.1}, "PBE0-D3(BJ)_entropy_at_298_K_J_per_mol_K": 0, "ωB97M-V_Gibbs_energy_at_1_bar_kJ_per_mol": {"298 K": 265, "500 K": 265, "700 K": 265}, "D3(BJ)_dispersion's_part_of_PBE0's_value_kJ_per_mol": -0.4}, "saddle_in_PBE0-D3(BJ)": {"imaginary_wavenumber_cm⁻¹": 843, "breaking": [{"bond": "C–H", "length_Å": 2.016, "order": 0.22}, {"bond": "Bi–N", "length_Å": 2.278, "order": 0.53}], "forming": [{"bond": "Bi–H", "length_Å": 2.168, "order": 0.42}], "moving_hydrogen's_intrinsic_charge_e": -0.34, "centre's_intrinsic_charge_e": 0.62, "atoms_Å": "Bi 0.000 0.000 0.000; H -1.243 0.989 -0.824; H 0.784 1.616 0.555; C 0.109 -0.239 3.230; N -0.754 0.143 2.145; C -1.982 -0.258 2.093; H -0.425 -0.239 4.184; H 0.524 -1.242 3.065; H 0.937 0.466 3.301; H -1.630 -1.359 0.441; H -2.650 0.126 1.339; H -2.443 -0.776 2.936"}}, "rates": {"method": "Transition-state theory for this one path, with no tunnelling or recrossing. It's capped where the step or its reverse would outrun the collisions of hard spheres 5 Å across. It's the forward rate alone, in the high-pressure limit, so a small molecule at a reactor's pressure can be far slower, and a surface far faster. The rates aren't checked against measurements, and an error of 10 kJ/mol changes one 8-fold at 300 °C. The methods share their entropies, whose error can be tenfold too, and isn't in the spread.", "200 °C": {"log10_of_the_rate_per_s": {"ωB97M-V": -16.3, "PBE0-D3(BJ)": -15.3, "r²SCAN-D4": -14.2, "ωB97M(2)": -16.8, "CCSD(T)": -16.4}, "spread_across_methods_in_powers_of_ten": 2.6, "in_ωB97M-V": {"set_by": "the saddle", "ΔH_kJ_per_mol": 266, "log10_of_the_prefactor_of_exp(−ΔH/RT)_per_s": 13.1}}, "300 °C": {"log10_of_the_rate_per_s": {"ωB97M-V": -11.1, "PBE0-D3(BJ)": -10.3, "r²SCAN-D4": -9.4, "ωB97M(2)": -11.5, "CCSD(T)": -11.2}, "spread_across_methods_in_powers_of_ten": 2.1, "in_ωB97M-V": {"set_by": "the saddle", "ΔH_kJ_per_mol": 266, "log10_of_the_prefactor_of_exp(−ΔH/RT)_per_s": 13.2}}, "400 °C": {"log10_of_the_rate_per_s": {"ωB97M-V": -7.4, "PBE0-D3(BJ)": -6.7, "r²SCAN-D4": -6.0, "ωB97M(2)": -7.8, "CCSD(T)": -7.5}, "spread_across_methods_in_powers_of_ten": 1.8, "in_ωB97M-V": {"set_by": "the saddle", "ΔH_kJ_per_mol": 266, "log10_of_the_prefactor_of_exp(−ΔH/RT)_per_s": 13.3}}}, "species": [{"species": "BiH2(NMe2)", "name": "(dimethylamido)dihydridobismuth", "formula": "C2H8BiN", "spin": "singlet", "starts_relaxed": {"by the learned potential": 24, "by DFT, until clearly higher": 2}, "in_PBE0-D3(BJ)": {"bonds_to_the_centre": [{"ligand": "H", "count": 1, "distances_Å": {"Bi–H": 1.809}, "bond_order": 0.93, "relaxed_force_constant_N_per_m": 178, "ligand's_intrinsic_charge_e": -0.14}, {"ligand": "H", "count": 1, "distances_Å": {"Bi–H": 1.789}, "bond_order": 0.97, "relaxed_force_constant_N_per_m": 196, "ligand's_intrinsic_charge_e": -0.11}, {"ligand": "NMe2", "count": 1, "distances_Å": {"Bi–N": 2.143}, "bond_order": 0.86, "relaxed_force_constant_N_per_m": 212, "ligand's_intrinsic_charge_e": -0.33}], "angles_degrees": {"H–Bi–H": [90], "H–Bi–N": [92, 96]}, "centre's_charge_e": {"intrinsic": 0.58, "Bader": 1.06}, "dipole_moment_D": 0.9, "highest_filled_level_eV": -6.15, "orbital_gap_eV": 5.36, "zero_point_energy_kJ_per_mol": 246.4, "entropy_at_298_K_J_per_mol_K": 354, "strongest_harmonic_infrared_bands_[cm⁻¹,km/mol]": [[972, 61], [1745, 260], [1822, 232], [2942, 182], [3023, 108]], "atoms_Å": "Bi 0.000 0.000 0.000; H -1.733 0.188 0.484; H -0.360 -1.646 -0.601; C -1.395 0.400 -2.690; N -0.235 0.847 -1.955; C -0.145 2.290 -1.944; H -2.349 0.747 -2.259; H -1.343 0.778 -3.719; H -1.422 -0.689 -2.735; H -0.038 2.659 -2.971; H -1.030 2.789 -1.512; H 0.735 2.620 -1.387"}}, {"species": "BiH3", "name": "bismuth trihydride", "formula": "H3Bi", "spin": "singlet", "starts_relaxed": {"by the learned potential": 16, "by DFT, until clearly higher": 3}, "in_PBE0-D3(BJ)": {"bonds_to_the_centre": [{"ligand": "H", "count": 3, "distances_Å": {"Bi–H": 1.785}, "bond_order": 0.99, "relaxed_force_constant_N_per_m": 199, "ligand's_intrinsic_charge_e": -0.1}], "angles_degrees": {"H–Bi–H": [90]}, "centre's_charge_e": {"intrinsic": 0.28, "Bader": 0.84}, "dipole_moment_D": 1.04, "highest_filled_level_eV": -7.7, "orbital_gap_eV": 7.14, "zero_point_energy_kJ_per_mol": 46.7, "entropy_at_298_K_J_per_mol_K": 241, "strongest_harmonic_infrared_bands_[cm⁻¹,km/mol]": [[755, 44], [775, 25], [1829, 207], [1839, 478]], "atoms_Å": "Bi 0.000 0.000 0.000; H 1.540 -0.833 -0.344; H 0.886 1.495 0.410; H 0.079 -0.530 1.702"}}, {"species": "MeN=CH2", "name": "N-methylmethanimine", "formula": "C2H5N", "smiles": "C=NC", "spin": "singlet"}], "run_times": ["search over shapes, conformers and spins, with the learned potential OrbMol-v2, 3 runs (4 to 12 atoms): 15 to 38 s each on 4 vCPUs (AMD EPYC).", "PBE0-D3(BJ) relaxations and vibrations, in the DFT code, 3 runs (4 to 12 atoms): 34 to 196 s each on 4 vCPUs (AMD EPYC).", "single points in four functionals, with PBE0's charges and bond orders, in the DFT code, 4 runs (4 to 12 atoms): 17 to 143 s each on 4 vCPUs (AMD EPYC).", "PBE0 single points without and with spin–orbit coupling, in the DFT code, 4 runs (4 to 12 atoms): 3 to 12 s each on 4 vCPUs (AMD EPYC).", "CCSD(T) in a triple-zeta basis, and MP2 in a quadruple-zeta one, in the DFT code, 2 runs (12 atoms): 44 to 51 s each on 16 vCPUs (AMD EPYC).", "CCSD(T) in a triple-zeta basis, and MP2 in a quadruple-zeta one, in the DFT code, 2 runs (4 to 8 atoms): 6 to 10 s each on 8 vCPUs (AMD EPYC).", "search for the saddle point, with the learned potential OrbMol-v2 (12 atoms): 192 s on 4 vCPUs (AMD EPYC).", "PBE0-D3(BJ) saddle search and vibrations, in the DFT code (12 atoms): 521 s on 4 vCPUs (AMD EPYC)."]}